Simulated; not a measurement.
{"material": "amorphous SiO₂/largely crystalline HfO₂ with an oxide layer of Pr", "family": "dipole layers between amorphous silica and largely crystalline hafnia", "design": {"dopant": "Pr", "codopant": null, "share": 50}, "added_cations_1e14_per_cm2": {"Pr": 7.26}, "method": "Learned potentials made this structure. NEP89 quenched the two films, and PET-MAD relaxed them, and then, with every mass set to 25 u, melted the middle of the stack at 5000 K, held it at 3200 K for 4.5 ps, cooled it to 1400 K in 9 ps and then to 100 K, and relaxed it. r²SCAN in our DFT code at 500 eV (PAW, Γ point, dipole correction) then relaxed it for up to 12 steps, towards 0.12 eV/Å. Atoms tagged 0 stayed where the potentials put them, and those tagged 2 moved as one body. The undoped stacks' and crystalline oxides' values were calculated beforehand in our DFT code, with the same PAW files. A threshold shift is the vacuum step of a blank, which is the same stack with a layer of HfO₂, less this stack's. The learned potential is poor for open 4f shells, so it melted La in place of Pr, and only the DFT relaxation tells the two apart. There Pr is trivalent, with its 4f electrons held in the core, so their levels are left out of the gap.", "check_against_measurements": "This method missed its check: for six elements, differences between mean shifts were 0.32 V off, where 0.25 was allowed and predicting no change gives 0.44. That supports a large change's direction, and not its size. The other quantities are unchecked. No measured shift was compared for Pr.", "limits": "There is no silicon channel, gate metal or fixed charge, and the layer was put at the interface by hand. The potentials have no explicit long-range electrostatics. PET-MAD's energies favour large dipoles more than r²SCAN's do, so it probably exaggerates differences between layers. The slab's free faces can set its gap. The melt's height is fixed by an assumed volume for each oxide, which the added thickness mostly repeats.", "note": "This is one small glass. Its step scatters from glass to glass by 0.6 to 1.2 V, depending on the layer, so only the mean of many is a prediction. A state's shares are as our DFT code divides it among the atoms, and another division would give other shares.", "caution": "Some of these results are doubtful; see the notes after them.", "zero_of_the_shifts": "The blank only adds HfO₂ to HfO₂, which should shift nothing, yet its vacuum step lies 0.26 ± 0.05 V from that of the stack with no layer, for an unknown cause. So the zero of these shifts is unsure by about that much, and those from the blank were mostly more negative than the measured ones.", "threshold_shift_of_all_cells_V": {"mean": -0.682, "standard_error": 0.071, "cells": 128, "mean_from_the_stack_with_no_layer": -0.417}, "r2SCAN": {"vacuum_step_hafnia_less_silica_eV": -0.887, "slab_gap_eV": 4.251, "highest_filled_state_shares": {"Si": 0.0, "O": 0.94, "Hf": 0.06, "Pr": 0.0}, "lowest_empty_state_shares": {"Si": 0.02, "O": 0.39, "Hf": 0.2, "Pr": 0.39}, "threshold_shift_V": -0.653, "largest_force_left_eV_per_angstrom": 0.095, "dopants": {"Pr": {"effective_coordination_number": 5.22, "oxygen_bond_angstrom": 2.41, "share_of_its_oxygens_on_Si": 0.5, "share_of_its_oxygens_on_Hf": 0.65}}, "Si_O_Si_bridges": 40, "oxygens_on_one_Si": 16, "O_O_bonds": 0}, "structure_from_the_learned_potentials": {"cell_angstrom": [10.5, 10.5, 30.0], "elements": "Si O Si O O O O Si Si Si O Si Si O O O O O Si O O O Si Si O O Si O O Si Si O Si O O O O O Si O O Si O O O O O Si Si O O O O Si Si O O O O O O Si Si O O O O Si O Si O O O Hf Hf O Hf Hf O Hf Hf O O O O O O O O O Hf Hf Hf O O O O O O O Hf Hf Hf Hf O O O O Hf O O O Hf O O Hf O O O O O Hf O O O O O Hf O O O O Hf O Hf Hf Hf Hf O O O O O Hf Pr Pr O Pr Pr O O Pr Pr O O O Pr O O O O Pr O O", "tags": "11111001000011011001110101010110000100111000010100101100000111001011101122211121121121111122211112121112121211111212221211212212111211111211122111111111111111111111", "positions_angstrom": [[6.433, 6.88, 9.831], [9.374, 9.783, 12.463], [3.91, 5.61, 14.423], [5.44, 5.928, 14.018], [2.677, 2.961, 11.424], [4.228, 0.771, 6.167], [3.615, 0.023, 8.522], [10.062, 6.485, 10.265], [8.544, 1.323, 6.283], [1.654, 8.799, 6.787], [7.317, 7.693, 6.264], [6.32, 3.353, 6.319], [7.773, 4.503, 11.188], [4.95, 2.212, 10.039], [10.498, 6.438, 8.708], [3.732, 9.12, 12.844], [6.713, 5.774, 11.06], [3.289, 8.769, 6.618], [4.272, 9.977, 7.137], [5.651, 9.79, 14.467], [1.14, 9.223, 11.166], [8.548, 8.009, 14.208], [1.027, 1.058, 5.998], [6.436, 2.24, 9.354], [3.034, 5.487, 8.184], [7.125, 0.779, 9.665], [7.544, 6.204, 6.907], [9.371, 7.938, 10.553], [8.376, 9.32, 8.147], [4.384, 2.702, 13.99], [4.247, 3.227, 11.059], [3.107, 3.1, 7.293], [0.102, 6.146, 7.128], [7.594, 2.522, 5.734], [7.888, 10.376, 5.867], [0.213, 2.727, 11.561], [9.104, 5.886, 6.6], [1.35, 9.315, 8.329], [1.38, 2.546, 10.472], [2.985, 7.011, 10.604], [0.712, 6.421, 11.409], [2.081, 4.222, 7.828], [1.308, 1.248, 7.604], [0.946, 4.78, 6.821], [2.177, 1.953, 5.22], [1.738, 1.031, 10.085], [8.712, 1.345, 7.927], [4.055, 9.953, 14.195], [7.343, 9.203, 6.867], [6.665, 4.953, 6.326], [7.316, 3.379, 10.105], [1.139, 9.95, 5.74], [3.606, 6.012, 15.973], [3.71, 6.013, 9.59], [8.544, 0.18, 9.051], [5.803, 9.532, 7.259], [6.145, 2.661, 7.798], [0.892, 7.412, 6.479], [7.179, 6.339, 8.486], [7.903, 3.99, 12.694], [1.394, 3.616, 9.227], [10.067, 9.324, 11.051], [2.012, 0.276, 8.715], [4.918, 3.121, 5.482], [4.208, 4.714, 10.462], [10.025, 1.533, 5.638], [9.71, 0.065, 10.092], [9.814, 8.99, 13.853], [4.977, 6.86, 9.146], [3.613, 2.255, 5.993], [6.6, 8.216, 10.717], [8.294, 2.318, 15.759], [2.07, 9.558, 22.931], [9.076, 7.887, 24.061], [0.337, 5.45, 22.453], [0.804, 5.826, 20.383], [8.984, 2.555, 21.826], [8.641, 2.476, 17.94], [9.085, 4.461, 22.958], [4.004, 0.235, 19.562], [5.559, 7.696, 20.23], [7.327, 6.642, 24.189], [0.89, 8.989, 17.011], [7.323, 0.979, 21.699], [5.574, 1.495, 23.636], [10.445, 1.396, 17.933], [5.822, 6.509, 18.59], [4.003, 1.014, 17.627], [3.845, 6.156, 20.465], [5.6, 1.544, 19.958], [3.817, 0.159, 23.468], [7.318, 0.159, 23.48], [5.573, 7.895, 24.055], [0.438, 8.672, 20.495], [3.862, 3.573, 21.369], [1.78, 2.608, 19.798], [3.779, 8.792, 20.524], [3.828, 9.081, 24.771], [8.988, 4.019, 19.488], [9.077, 1.491, 23.651], [0.152, 0.241, 19.662], [2.192, 7.905, 12.179], [2.194, 7.66, 16.41], [3.837, 5.454, 22.451], [2.045, 10.384, 19.098], [2.076, 1.495, 23.633], [7.406, 6.202, 20.519], [2.065, 6.988, 22.254], [7.694, 5.481, 18.516], [3.669, 0.998, 21.57], [0.731, 8.234, 13.67], [7.247, 8.79, 20.762], [2.111, 2.58, 21.816], [5.587, 4.467, 22.948], [5.55, 2.893, 15.066], [0.316, 0.157, 23.478], [5.567, 6.987, 22.249], [3.826, 6.64, 24.192], [7.851, 6.206, 16.595], [0.322, 9.077, 24.78], [3.168, 9.351, 15.436], [7.235, 0.148, 19.788], [7.316, 9.08, 24.78], [8.912, 1.557, 19.933], [2.086, 4.465, 22.95], [0.327, 6.636, 24.198], [7.26, 3.518, 21.472], [7.342, 5.451, 22.451], [0.262, 3.547, 21.469], [2.676, 7.186, 18.287], [6.95, 3.778, 17.698], [5.575, 9.56, 22.919], [0.743, 4.389, 16.067], [9.019, 9.565, 19.127], [0.528, 4.115, 19.324], [9.028, 7.875, 20.383], [5.552, 2.521, 21.832], [2.072, 7.89, 24.06], [1.056, 2.491, 15.312], [5.603, 9.541, 19.019], [0.362, 0.956, 21.59], [9.079, 6.984, 22.253], [9.07, 9.554, 22.934], [2.162, 7.625, 20.242], [5.903, 0.952, 16.347], [4.029, 5.073, 18.321], [9.237, 6.866, 18.711], [1.048, 4.626, 12.716], [7.474, 4.521, 15.076], [4.954, 2.967, 12.497], [0.689, 6.455, 16.018], [9.659, 1.878, 14.022], [6.471, 7.924, 12.934], [3.353, 3.993, 14.245], [9.171, 5.186, 10.639], [9.831, 4.109, 17.299], [9.26, 8.102, 16.729], [10.041, 4.407, 14.375], [9.883, 10.177, 14.962], [1.89, 4.415, 17.783], [7.474, 0.812, 17.872], [1.82, 0.698, 16.698], [3.769, 1.151, 14.215], [2.794, 6.332, 13.477]]}, "structure_after_r2SCAN": {"cell_angstrom": [10.5, 10.5, 30.0], "elements": "Si O Si O O O O Si Si Si O Si Si O O O O O Si O O O Si Si O O Si O O Si Si O Si O O O O O Si O O Si O O O O O Si Si O O O O Si Si O O O O O O Si Si O O O O Si O Si O O O Hf Hf O Hf Hf O Hf Hf O O O O O O O O O Hf Hf Hf O O O O O O O Hf Hf Hf Hf O O O O Hf O O O Hf O O Hf O O O O O Hf O O O O O Hf O O O O Hf O Hf Hf Hf Hf O O O O O Hf Pr Pr O Pr Pr O O Pr Pr O O O Pr O O O O Pr O O", "tags": "11111001000011011001110101010110000100111000010100101100000111001011101122211121121121111122211112121112121211111212221211212212111211111211122111111111111111111111", "positions_angstrom": [[6.432, 6.938, 9.807], [9.509, 9.764, 12.469], [3.976, 5.411, 14.312], [5.473, 5.738, 13.834], [2.687, 3.037, 11.354], [4.228, 0.771, 6.167], [3.615, 0.023, 8.522], [10.047, 6.441, 10.258], [8.544, 1.323, 6.283], [1.654, 8.799, 6.787], [7.317, 7.693, 6.264], [6.32, 3.353, 6.319], [7.713, 4.524, 11.113], [4.911, 2.065, 9.979], [10.498, 6.438, 8.708], [3.829, 8.952, 12.696], [6.69, 5.827, 11.036], [3.289, 8.769, 6.618], [4.272, 9.977, 7.137], [5.674, 9.612, 14.411], [1.208, 9.133, 11.117], [8.566, 7.926, 14.137], [1.027, 1.058, 5.998], [6.406, 2.202, 9.339], [3.034, 5.487, 8.184], [7.143, 0.773, 9.679], [7.544, 6.204, 6.907], [9.394, 7.91, 10.562], [8.376, 9.32, 8.147], [4.332, 2.526, 13.882], [4.278, 3.138, 10.983], [3.107, 3.1, 7.293], [0.102, 6.146, 7.128], [7.594, 2.522, 5.734], [7.888, 10.376, 5.867], [0.23, 2.706, 11.562], [9.104, 5.886, 6.6], [1.35, 9.315, 8.329], [1.38, 2.56, 10.453], [3.013, 6.725, 10.703], [0.678, 6.319, 11.406], [2.081, 4.222, 7.828], [1.308, 1.248, 7.604], [0.946, 4.78, 6.821], [2.177, 1.953, 5.22], [1.742, 1.038, 10.086], [8.712, 1.345, 7.927], [4.087, 9.751, 14.08], [7.343, 9.203, 6.867], [6.665, 4.953, 6.326], [7.227, 3.385, 10.07], [1.139, 9.95, 5.74], [3.788, 5.685, 15.896], [3.786, 5.915, 9.573], [8.544, 0.18, 9.051], [5.803, 9.532, 7.259], [6.145, 2.661, 7.798], [0.892, 7.412, 6.479], [7.179, 6.339, 8.486], [7.844, 3.993, 12.598], [1.363, 3.605, 9.194], [10.131, 9.284, 11.02], [2.012, 0.276, 8.715], [4.918, 3.121, 5.482], [4.407, 4.581, 10.296], [10.025, 1.533, 5.638], [9.726, 0.03, 10.079], [9.872, 8.862, 13.828], [4.955, 6.915, 9.155], [3.613, 2.255, 5.993], [6.642, 8.266, 10.676], [8.212, 1.936, 15.543], [2.103, 8.995, 22.725], [9.109, 7.323, 23.855], [0.37, 4.887, 22.247], [0.839, 5.257, 20.186], [9.008, 1.999, 21.626], [8.653, 1.986, 17.77], [9.118, 3.897, 22.752], [4.017, -0.255, 19.334], [5.573, 7.197, 20.049], [7.36, 6.078, 23.983], [0.93, 8.521, 16.827], [7.342, 0.417, 21.494], [5.607, 0.931, 23.429], [10.468, 0.994, 17.768], [5.905, 6.065, 18.41], [4.006, 0.605, 17.45], [3.876, 5.619, 20.247], [5.639, 1.031, 19.746], [3.85, -0.404, 23.262], [7.351, -0.405, 23.274], [5.606, 7.332, 23.849], [0.469, 8.157, 20.299], [3.893, 3.015, 21.175], [1.803, 1.995, 19.628], [3.775, 8.261, 20.316], [3.862, 8.518, 24.565], [9.01, 3.461, 19.338], [9.11, 0.927, 23.445], [0.196, -0.272, 19.456], [2.22, 7.787, 12.153], [2.24, 7.252, 16.175], [3.87, 4.89, 22.245], [2.065, 9.878, 18.857], [2.109, 0.931, 23.427], [7.46, 5.655, 20.324], [2.098, 6.424, 22.048], [7.747, 4.992, 18.323], [3.713, 0.44, 21.366], [0.742, 8.043, 13.598], [7.286, 8.265, 20.552], [2.151, 2.019, 21.634], [5.62, 3.904, 22.742], [5.429, 2.785, 15.017], [0.349, -0.407, 23.272], [5.6, 6.424, 22.043], [3.859, 6.076, 23.986], [7.892, 5.806, 16.433], [0.355, 8.513, 24.574], [3.163, 9.061, 15.242], [7.248, -0.379, 19.565], [7.349, 8.516, 24.574], [8.922, 1.009, 19.737], [2.119, 3.901, 22.744], [0.36, 6.072, 23.992], [7.288, 2.959, 21.28], [7.375, 4.888, 22.245], [0.3, 2.978, 21.285], [2.666, 6.703, 18.067], [6.913, 3.304, 17.552], [5.608, 8.996, 22.713], [0.74, 3.942, 15.976], [9.054, 9.035, 18.878], [0.558, 3.524, 19.161], [9.064, 7.35, 20.203], [5.583, 1.961, 21.636], [2.106, 7.327, 23.854], [1.136, 2.119, 15.145], [5.606, 9.03, 18.844], [0.378, 0.384, 21.39], [9.112, 6.42, 22.047], [9.103, 8.991, 22.728], [2.183, 7.081, 20.032], [5.917, 0.802, 16.183], [4.082, 4.667, 18.075], [9.306, 6.355, 18.536], [1.053, 4.569, 12.768], [7.487, 4.164, 14.914], [4.966, 2.798, 12.417], [0.81, 5.975, 15.75], [9.755, 1.601, 13.864], [6.476, 7.769, 12.898], [3.298, 3.841, 14.056], [9.099, 5.167, 10.527], [9.786, 3.682, 17.157], [9.275, 7.717, 16.645], [9.99, 3.994, 14.293], [10.046, 9.994, 14.965], [1.914, 3.866, 17.635], [7.503, 0.307, 17.65], [1.817, 0.258, 16.522], [3.787, 0.949, 14.084], [2.808, 6.276, 13.562]]}, "notes_on_the_results": {"known_limit": "Where our DFT code holds a lanthanide's 4f shell in the core, it uses pslibrary's PAW files with an added f projector. That projector was set by agreement with VASP, so a repeat in VASP isn't wholly independent. "}, "run_times": ["melt and quench of 2 cells with the learned potential PET-MAD, 64 runs (164 atoms): 1,977 to 4,476 s each on 4 vCPUs (AMD EPYC, Intel Xeon).", "r²SCAN relaxation in our DFT code, 128 runs (164 atoms): 141 to 1,120 s each on 16 vCPUs (AMD EPYC, Intel Xeon).", "HSE06 single point in our DFT code, 4 runs (164 atoms): 504 to 854 s each on 16 vCPUs (AMD EPYC, Intel Xeon)."]}